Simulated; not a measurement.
{"material": "amorphous SiO₂/largely crystalline HfO₂ with an oxide layer of 50% Cs and 50% Sc", "family": "dipole layers between amorphous silica and largely crystalline hafnia", "design": {"dopant": "Cs", "codopant": "Sc", "share": 50}, "added_cations_1e14_per_cm2": {"Cs": 3.63, "Sc": 3.63}, "method": "Learned potentials made this structure. NEP89 quenched the two films, and PET-MAD relaxed them, and then, with every mass set to 25 u, melted the middle of the stack at 5000 K, held it at 3200 K for 4.5 ps, cooled it to 1400 K in 9 ps and then to 100 K, and relaxed it. r²SCAN at 500 eV (PAW, Γ point, dipole correction) then relaxed it for up to 12 steps, towards 0.12 eV/Å. Atoms tagged 0 stayed where the potentials put them, and those tagged 2 moved as one body. The undoped stacks' and crystalline oxides' values were calculated beforehand in the DFT code, with the same PAW files. A threshold shift is the vacuum step of a blank, which is the same stack with a layer of HfO₂, less this stack's.", "check_against_measurements": "This method missed its check: for six elements, differences between mean shifts were 0.32 V off, where 0.25 was allowed and predicting no change gives 0.44. That supports a large change's direction, and not its size. The other quantities are unchecked. No measured shift was compared for Cs. Measured with Sc alone, in other stacks: −0.05 V for a whole film of its oxide, with fixed charge taken out (Adachi et al., ECS Transactions 11(4), 157, 2007).", "limits": "There is no silicon channel, gate metal or fixed charge, and the layer was put at the interface by hand. The potentials have no explicit long-range electrostatics. PET-MAD's energies favour large dipoles more than r²SCAN's do, so it probably exaggerates differences between layers. The slab's free faces can set its gap. The melt's height is fixed by an assumed volume for each oxide, which the added thickness mostly repeats.", "note": "This is one small glass. Its step scatters from glass to glass by 0.6 to 1.2 V, depending on the layer, so only the mean of many is a prediction. A state's shares are as the DFT code divides it among the atoms, and another division would give other shares.", "zero_of_the_shifts": "The blank only adds HfO₂ to HfO₂, which should shift nothing, yet its vacuum step lies 0.26 ± 0.05 V from that of the stack with no layer, for an unknown cause. So the zero of these shifts is unsure by about that much, and those from the blank were mostly more negative than the measured ones.", "threshold_shift_of_all_cells_V": {"mean": -1.004, "standard_error": 0.094, "cells": 127, "mean_from_the_stack_with_no_layer": -0.738}, "r2SCAN": {"vacuum_step_hafnia_less_silica_eV": -0.896, "slab_gap_eV": 4.232, "highest_filled_state_shares": {"O": 0.93, "Si": 0.0, "Hf": 0.05, "Cs": 0.0, "Sc": 0.01}, "lowest_empty_state_shares": {"O": 0.46, "Si": 0.0, "Hf": 0.53, "Cs": 0.0, "Sc": 0.01}, "threshold_shift_V": -0.88, "largest_force_left_eV_per_angstrom": 0.085, "dopants": {"Cs": {"effective_coordination_number": 7.21, "oxygen_bond_angstrom": 3.177, "share_of_its_oxygens_on_Si": 0.7, "share_of_its_oxygens_on_Hf": 0.41}, "Sc": {"effective_coordination_number": 4.58, "oxygen_bond_angstrom": 2.058, "share_of_its_oxygens_on_Si": 0.42, "share_of_its_oxygens_on_Hf": 0.63}}, "Si_O_Si_bridges": 41, "oxygens_on_one_Si": 14, "O_O_bonds": 0}, "structure_from_the_learned_potentials": {"cell_angstrom": [10.5, 10.5, 30.0], "elements": "O O Si O Si Si Si O O O O Si O O O O O O O Si O Si O Si O Si Si O O Si O Si O O O O O Si O O Si O Si Si O O Si O O O O Si Si O O O Si O Si O O O O O O O O Si O Si Si O O O O O Hf O O Hf Hf Hf O O Hf O O O O O Hf O O Hf Hf Hf Hf O O O O O Hf O Hf O O O Hf O O O O O O O Hf Hf Hf Hf Hf O Hf Hf O O O O O O Hf O O Hf O O O Hf O O Hf O O O Cs Sc Sc Cs O O O O O O O Cs Sc Cs Sc O", "tags": "1010111001001001011010101001001001000011101110100000010011100111011000101121211111112112222112121211112112212112222211111121211111112111122111111111111111111111", "positions_angstrom": [[3.655, 1.394, 10.06], [4.858, 1.587, 7.672], [4.996, 6.784, 9.575], [4.294, 5.002, 6.75], [10.494, 5.955, 10.938], [4.739, 1.299, 11.31], [4.004, 5.756, 16.002], [9.667, 4.363, 6.154], [8.791, 8.791, 8.298], [4.73, 2.573, 12.287], [9.619, 6.216, 7.818], [8.195, 3.984, 6.775], [4.08, 5.8, 10.47], [8.882, 0.385, 5.203], [7.023, 5.058, 6.419], [10.148, 4.562, 10.14], [2.601, 3.229, 5.938], [0.908, 7.65, 13.886], [8.205, 2.803, 10.832], [2.325, 1.642, 6.039], [3.049, 4.668, 16.8], [7.65, 1.052, 6.049], [3.419, 7.954, 11.78], [9.894, 7.629, 8.554], [4.11, 0.005, 12.084], [5.708, 5.776, 7.007], [1.197, 8.036, 6.278], [7.668, 4.823, 18.359], [0.794, 8.129, 7.876], [0.125, 5.529, 6.724], [6.074, 7.454, 10.617], [8.999, 10.402, 8.303], [2.305, 1.253, 7.642], [3.028, 5.424, 12.777], [0.942, 1.291, 5.297], [7.701, 0.554, 7.601], [5.988, 5.991, 8.594], [3.509, 1.893, 8.549], [5.651, 8.749, 13.234], [10.032, 5.75, 12.458], [2.978, 6.395, 11.526], [0.524, 9.231, 5.426], [4.162, 9.032, 12.794], [2.097, 8.119, 14.879], [9.922, 7.311, 10.143], [8.339, 3.732, 8.372], [3.169, 4.286, 18.369], [3.242, 3.494, 8.559], [4.696, 9.592, 7.115], [5.389, 7.23, 6.345], [7.774, 2.646, 5.996], [4.857, 0.524, 6.414], [4.173, 8.086, 7.023], [8.033, 7.513, 12.515], [3.883, 7.493, 8.516], [3.593, 0.827, 5.43], [8.574, 4.14, 9.948], [9.019, 8.763, 14.798], [7.085, 6.527, 11.583], [1.544, 5.079, 7.384], [6.196, 0.616, 5.516], [8.143, 0.496, 12.352], [6.231, 1.03, 10.659], [7.825, 5.464, 10.527], [0.556, 6.672, 5.658], [8.898, 0.461, 9.836], [1.56, 6.317, 10.794], [10.387, 0.167, 5.783], [2.803, 8.039, 6.162], [2.924, 4.26, 7.154], [7.845, 1.194, 10.926], [10.269, 0.291, 7.393], [5.021, 2.762, 21.453], [8.349, 0.948, 21.93], [6.026, 4.499, 22.973], [4.935, 6.444, 17.132], [1.751, 6.246, 23.95], [4.901, 6.141, 21.473], [10.142, 5.506, 15.43], [1.15, 6.147, 20.457], [7.735, 8.346, 16.468], [9.558, 6.874, 14.118], [0.163, 1.359, 16.395], [7.065, 9.597, 20.308], [9.436, 0.997, 23.728], [7.103, 6.537, 20.379], [4.423, 8.033, 19.836], [6.025, 0.999, 22.98], [8.222, 2.747, 24.075], [3.081, 7.997, 23.911], [6.914, 6.252, 22.355], [9.7, 6.319, 19.732], [9.427, 7.83, 17.575], [1.752, 9.743, 23.954], [4.064, 7.961, 22.074], [6.915, 2.748, 22.355], [0.549, 2.283, 18.1], [8.22, 6.241, 24.07], [10.255, 4.151, 18.112], [9.68, 9.725, 20.088], [8.3, 10.072, 17.796], [2.55, 5.483, 19.268], [9.438, 4.498, 23.715], [5.144, 10.013, 17.499], [6.699, 0.689, 17.02], [3.077, 0.995, 23.901], [10.5, 2.739, 23.012], [8.149, 2.048, 17.937], [6.915, 9.749, 22.358], [8.409, 4.602, 21.97], [2.507, 6.26, 22.055], [8.22, 9.743, 24.081], [10.499, 6.245, 23.014], [10.499, 9.743, 23.023], [6.024, 7.999, 22.982], [0.712, 4.492, 24.788], [4.046, 4.403, 22.171], [3.948, 1.086, 22.063], [8.486, 8.014, 19.667], [9.258, 4.162, 19.99], [6.499, 3.227, 18.501], [10.022, 2.05, 19.827], [9.437, 7.997, 23.724], [1.205, 9.973, 20.308], [3.079, 4.499, 23.9], [5.878, 2.491, 16.738], [3.348, 0.479, 20.102], [2.431, 9.75, 22.082], [2.443, 2.857, 18.464], [6.192, 1.162, 19.18], [5.497, 6.529, 19.056], [4.927, 9.768, 21.685], [0.711, 0.997, 24.797], [8.327, 0.854, 19.701], [0.464, 4.381, 20.914], [6.3, 5.526, 12.557], [4.761, 4.367, 18.927], [1.75, 2.744, 23.948], [0.71, 7.992, 24.795], [8.461, 7.998, 21.949], [4.978, 9.994, 19.451], [7.552, 2.897, 20.368], [1.106, 0.202, 18.465], [2.643, 2.775, 22.129], [7.72, 3.452, 14.498], [7.502, 9.404, 13.455], [4.742, 4.489, 12.981], [0.872, 9.847, 11.53], [6.929, 10.045, 15.387], [7.892, 6.552, 15.693], [4.747, 4.842, 14.902], [3.095, 9.135, 14.029], [6.897, 7.787, 18.286], [1.46, 8.128, 20.072], [1.491, 9.017, 16.067], [1.26, 3.702, 14.161], [0.022, 9.917, 16.953], [3.322, 1.016, 15.807], [9.263, 5.752, 17.18], [3.0, 6.87, 15.375]]}, "structure_after_r2SCAN": {"cell_angstrom": [10.5, 10.5, 30.0], "elements": "O O Si O Si Si Si O O O O Si O O O O O O O Si O Si O Si O Si Si O O Si O Si O O O O O Si O O Si O Si Si O O Si O O O O Si Si O O O Si O Si O O O O O O O O Si O Si Si O O O O O Hf O O Hf Hf Hf O O Hf O O O O O Hf O O Hf Hf Hf Hf O O O O O Hf O Hf O O O Hf O O O O O O O Hf Hf Hf Hf Hf O Hf Hf O O O O O O Hf O O Hf O O O Hf O O Hf O O O Cs Sc Sc Cs O O O O O O O Cs Sc Cs Sc O", "tags": "1010111001001001011010101001001001000011101110100000010011100111011000101121211111112112222112121211112112212112222211111121211111112111122111111111111111111111", "positions_angstrom": [[3.658, 1.358, 10.042], [4.858, 1.587, 7.672], [4.992, 6.777, 9.566], [4.294, 5.002, 6.75], [10.508, 5.93, 10.88], [4.801, 1.203, 11.227], [3.925, 5.623, 15.738], [9.667, 4.363, 6.154], [8.791, 8.791, 8.298], [4.804, 2.453, 12.224], [9.619, 6.216, 7.818], [8.195, 3.984, 6.775], [4.11, 5.726, 10.422], [8.882, 0.385, 5.203], [7.023, 5.058, 6.419], [10.169, 4.538, 10.08], [2.601, 3.229, 5.938], [0.914, 7.683, 13.638], [8.219, 2.806, 10.828], [2.325, 1.642, 6.039], [2.924, 4.538, 16.474], [7.65, 1.052, 6.049], [3.441, 7.84, 11.715], [9.894, 7.629, 8.554], [4.222, -0.136, 11.944], [5.708, 5.776, 7.007], [1.197, 8.036, 6.278], [7.431, 4.641, 18.062], [0.794, 8.129, 7.876], [0.125, 5.529, 6.724], [6.077, 7.457, 10.582], [8.999, 10.402, 8.303], [2.305, 1.253, 7.642], [2.964, 5.252, 12.636], [0.942, 1.291, 5.297], [7.701, 0.554, 7.601], [5.988, 5.991, 8.594], [3.509, 1.893, 8.549], [5.692, 8.57, 13.125], [10.047, 5.69, 12.392], [2.962, 6.296, 11.449], [0.524, 9.231, 5.426], [4.218, 8.916, 12.701], [2.096, 8.054, 14.683], [9.925, 7.31, 10.136], [8.339, 3.732, 8.372], [2.951, 4.107, 18.035], [3.242, 3.494, 8.559], [4.696, 9.592, 7.115], [5.389, 7.23, 6.345], [7.774, 2.646, 5.996], [4.857, 0.524, 6.414], [4.173, 8.086, 7.023], [8.077, 7.495, 12.423], [3.883, 7.493, 8.516], [3.593, 0.827, 5.43], [8.588, 4.136, 9.935], [9.056, 8.751, 14.776], [7.092, 6.519, 11.531], [1.544, 5.079, 7.384], [6.196, 0.616, 5.516], [8.121, 0.5, 12.313], [6.276, 0.993, 10.527], [7.858, 5.479, 10.473], [0.556, 6.672, 5.658], [8.942, 0.478, 9.822], [1.567, 6.292, 10.678], [10.387, 0.167, 5.783], [2.803, 8.039, 6.162], [2.924, 4.26, 7.154], [7.865, 1.196, 10.885], [10.269, 0.291, 7.393], [4.788, 2.553, 21.156], [8.112, 0.748, 21.638], [5.796, 4.287, 22.676], [4.83, 6.297, 16.883], [1.521, 6.033, 23.653], [4.687, 5.924, 21.156], [10.246, 5.569, 15.348], [0.93, 5.936, 20.159], [7.55, 8.184, 16.282], [9.594, 6.855, 14.024], [-0.045, 1.18, 16.04], [6.843, 9.384, 20.028], [9.206, 0.784, 23.431], [6.932, 6.319, 20.105], [4.231, 7.823, 19.548], [5.794, 0.786, 22.684], [7.992, 2.534, 23.778], [2.851, 7.785, 23.614], [6.684, 6.039, 22.058], [9.503, 6.082, 19.357], [9.258, 7.723, 17.384], [1.521, 9.53, 23.657], [3.837, 7.755, 21.775], [6.684, 2.536, 22.058], [0.31, 2.051, 17.775], [7.99, 6.029, 23.773], [10.022, 3.922, 17.809], [9.464, 9.546, 19.871], [8.081, 9.907, 17.578], [2.286, 5.268, 18.941], [9.208, 4.285, 23.418], [4.95, 9.791, 17.198], [6.486, 0.523, 16.772], [2.847, 0.782, 23.604], [10.27, 2.527, 22.715], [7.929, 1.878, 17.659], [6.684, 9.536, 22.061], [8.183, 4.39, 21.676], [2.29, 6.043, 21.756], [7.99, 9.53, 23.784], [10.269, 6.032, 22.717], [10.268, 9.53, 22.726], [5.794, 7.786, 22.685], [0.481, 4.28, 24.491], [3.821, 4.194, 21.88], [3.717, 0.873, 21.767], [8.316, 7.837, 19.418], [9.05, 3.93, 19.708], [6.279, 3.051, 18.235], [9.788, 1.873, 19.537], [9.206, 7.785, 23.427], [0.988, 9.769, 19.997], [2.849, 4.286, 23.603], [5.652, 2.311, 16.48], [3.126, 0.257, 19.787], [2.205, 9.538, 21.785], [2.206, 2.682, 18.064], [5.976, 0.951, 18.904], [5.33, 6.312, 18.813], [4.698, 9.561, 21.392], [0.481, 0.785, 24.5], [8.117, 0.651, 19.421], [0.235, 4.187, 20.653], [6.309, 5.494, 12.468], [4.52, 4.18, 18.643], [1.52, 2.532, 23.651], [0.48, 7.779, 24.498], [8.252, 7.787, 21.654], [4.768, 9.78, 19.148], [7.317, 2.706, 20.08], [0.796, 0.01, 18.166], [2.408, 2.56, 21.837], [7.633, 3.411, 14.462], [7.515, 9.346, 13.335], [4.742, 4.405, 12.777], [1.016, 9.802, 11.352], [6.824, 9.884, 15.167], [7.872, 6.45, 15.425], [4.74, 4.725, 14.686], [3.136, 9.093, 13.908], [6.735, 7.595, 18.052], [1.216, 7.919, 19.788], [1.471, 8.882, 15.902], [1.071, 3.571, 13.955], [-0.191, 9.707, 16.528], [3.139, 0.982, 15.576], [9.176, 5.642, 17.022], [2.974, 6.758, 15.08]]}, "run_times": ["melt and quench of 2 cells with the learned potential PET-MAD, 64 runs (160 atoms): 2,066 to 4,854 s each on 4 vCPUs (AMD EPYC, Intel Xeon).", "r²SCAN relaxation, 127 runs (160 atoms): 124 to 1,353 s each on 16 vCPUs (AMD EPYC, Intel Xeon).", "HSE06 single point, 4 runs (160 atoms): 469 to 1,361 s each on 16 vCPUs (AMD EPYC, Intel Xeon)."]}